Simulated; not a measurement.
{"title": "First ligand exchange, on chlorinated α-Al₂O₃(0001), with 5.1 terminal Cl and 5.1 bridging OH per nm²: SiH(NMe₂)₃ binds at O–H and loses NMe₂ as HNMe₂", "sort": "first ligand exchange", "process": "Steps of this sort occur in a precursor's half-cycle of atomic layer deposition. These molecules and this surface are one of many combinations that were calculated for comparison, and need not be a working process.", "equation": "O–H* + SiH(NMe₂)₃ → O–SiH(NMe₂)₂* + HNMe₂", "notation": "A star marks what is bound to the surface. NMe₂ is dimethylamido.", "surface": "chlorinated α-Al₂O₃(0001), with 5.1 terminal Cl and 5.1 bridging OH per nm²", "molecules": ["SiH(NMe₂)₃, tris(dimethylamino)silane (3DMAS)", "HNMe₂, dimethylamine"], "series": [{"series": "on several surfaces: SiH(NMe₂)₃ binds at X–H and loses NMe₂ as HNMe₂", "what_changes": "the surface", "here": "chlorinated α-Al₂O₃(0001), with 5.1 terminal Cl and 5.1 bridging OH per nm²"}, {"series": "on chlorinated α-Al₂O₃(0001), with 5.1 terminal Cl and 5.1 bridging OH per nm²: a precursor of Si binds at O–H and loses NMe₂ as HNMe₂", "what_changes": "the rest of the precursor", "here": "SiH(NMe₂)₃"}], "method": {"slab": "The slab was cut from the bulk crystal, with 4 Al–O₃–Al layers, of which the lowest is held. One HCl was split at each outer Al. Its back has the same ending, which is held too. The cell has r²SCAN+rVV10's own lattice constants. For this record DFT relaxed all but the 49 held atoms of the slab's 168 (Al₅₆H₁₄O₈₄Cl₁₄), in a periodic cell of 12.58 by 12.58 Å at 120° (1.37 nm²) that is 32.5 Å high.", "dft": "Plane-wave PAW DFT in our DFT code, with a cutoff of 540 eV (around which the plane waves fade out), the Γ point alone, Gaussian smearing of 0.01 eV and a dipole correction. Each gas is one molecule in a box, at the same cutoff. Structures were converged on r²SCAN+rVV10's own forces, to 0.03 eV/Å unless a doubt says otherwise, by our optimiser, in which a learned potential only chooses the next point. Each energy is then a single point with a search for lower electronic states, magnetic ones included. The values in HSE06-D3(BJ), rev-vdW-DF2, RPBE and ωB97M-V are such single points on r²SCAN+rVV10's structures, and not those methods' own minima or saddles. RPBE has no dispersion term, so can put a state that dispersion binds, as it does a large adsorbed molecule, far too high.", "search": "Paths were searched with the potential PET-MAD (PET-MAD-S 1.6, learned from r²SCAN without spin), with D3(BJ) added. From 6 choices of reacting atoms it relaxed 224 poses with the bonds half made, tried to climb from 34 of them to saddles, and drove the bonds from 20 other starts, and found 15 paths, repeats included. The choices were of these sorts: at an OH bonded to three Al, with that group's own hydrogen; at an O atom bonded to three Al, with the proton of a neighbour, an OH bonded to three Al. A second learned potential made 157 further searches for saddles and relaxed 200 poses of the adsorbed gas. The path that is given began as the second potential's proposal. 4 of the lowest paths were then tried in DFT. The record gives one that runs downhill from the gas if there is one, and otherwise the lowest, preferring those without side reactions. Each saddle has a negative curvature in DFT, and was followed down on both sides. A lower path, or another reaction altogether, may exist. Any barrier between the gas and the path's start wasn't searched for in DFT.", "zero_point_terms": "They are harmonic, from the vibrations of 15 atoms at and around the reacting bonds, with all the others held. Each is for r²SCAN+rVV10's own states, and needn't suit a method whose value is between others. None is given for a value whose free molecule isn't wholly among those atoms.", "warnings": "The optimiser's points go through the program's interface for dynamics, which can warn of a trajectory's energy whenever the search jumps to an unrelated structure. A real change of electronic state at a given structure shows against its single point, and is then listed as a doubt."}, "known_errors": ["This sort of step missed our check against measurements. Against 4 measured apparent activation energies, of silanes with silica's OH and of water with Al–CH₃, with zero-point terms added, r²SCAN+rVV10 was off by 0.27 eV on average (31% of their mean size), and too low in 2. On the same structures the error was 0.26 eV (30%) in HSE06-D3(BJ), 0.28 eV (33%) in rev-vdW-DF2, 0.48 eV (56%) in RPBE. Of 5 differences over 0.3 eV between those cases, r²SCAN+rVV10 had the right sign in 3, and was off by 0.45 eV (55%) on average. One reference was measured in supercritical CO₂, and one is our slope through two measured rates. No barrier of a metal precursor, or on a nitride, was checked. As a rough test of energies, one molecule's ligand exchanges in r²SCAN+rVV10 released this share of a whole cycle's measured heat, which includes the film's condensation: 72% for Al₂O₃.", "In 97 random steps of this kind, searched with one potential, a second search with twice the tries found a path more than 0.1 eV lower, or one with no barrier, in 16, where barriers averaged 0.9 eV. Three slower ones hadn't ended, and neither search can find a mechanism that wasn't among its routes.", "On our structures, mostly of non-metals, VASP's single points repeated 133 of r²SCAN+rVV10's barriers to 0.008 eV on average (1% of their mean size), and 159 reaction energies to 0.012 eV (1%). A finer k-mesh moved such values by under 0.01 eV on average (under 1%), and by 0.17 eV at most.", "Energies are electronic ones, extrapolated to no smearing, with no zero-point, thermal or entropy terms and no spin–orbit coupling. They hold for this slab and coverage, and the slab's size wasn't varied for this case."], "doubts": ["Some of these results are doubtful; see the notes after them."], "reacting_bonds": {"site_and_mechanism": "at an O atom bonded to three Al, with the proton of a neighbour, an OH bonded to three Al", "bonds_to_form": ["H158–N172", "Si169–O137"], "bonds_to_break": ["O141–H158"], "bonds_free_to_break_or_stay": ["Si169–N172"]}, "outcome": "Two saddles were found on the path. The path's largest rise is from intermediate 2 to the products apart.", "values": [{"quantity": "barrier", "definition": "The energy of saddle 2 less that of intermediate 2. It's the path's largest rise from a minimum to a later saddle.", "eV": {"r²SCAN+rVV10": 2.93, "HSE06-D3(BJ)": 2.88, "rev-vdW-DF2": 2.92, "RPBE": 4.81, "ωB97M-V": 2.75}, "agreement": "The slab's 4 methods with dispersion span 0.18 eV, or 6% of r²SCAN+rVV10's value.", "zero_point_term_to_add_eV": {"r²SCAN+rVV10": -0.06}}, {"quantity": "saddle's energy from the gas", "definition": "The energy of saddle 2 less that of the reactants apart. It's negative where the saddle lies below the gas's level.", "eV": {"r²SCAN+rVV10": 0.91, "HSE06-D3(BJ)": 0.84, "rev-vdW-DF2": 1.06, "RPBE": 4.04, "ωB97M-V": 0.6}, "agreement": "The slab's 4 methods with dispersion agree on the sign, and span 0.46 eV, or 51% of r²SCAN+rVV10's value. RPBE, without dispersion, has the same sign as r²SCAN+rVV10."}, {"quantity": "reverse barrier", "definition": "The energy of saddle 1 less that of intermediate 2. It's the largest such rise on the way back from the path's end.", "eV": {"r²SCAN+rVV10": 2.39, "HSE06-D3(BJ)": 2.34, "rev-vdW-DF2": 2.27, "RPBE": 3.03, "ωB97M-V": 2.45}, "agreement": "The slab's 4 methods with dispersion span 0.18 eV, or 8% of r²SCAN+rVV10's value.", "zero_point_term_to_add_eV": {"r²SCAN+rVV10": -0.19}}, {"quantity": "largest rise", "definition": "Each method's own largest rise from one state to a later one, between the reactants and the products, among the states that it calculated. In r²SCAN+rVV10 it's from intermediate 2 to the products apart.", "eV": {"r²SCAN+rVV10": 3.01, "HSE06-D3(BJ)": 2.88, "rev-vdW-DF2": 2.94, "RPBE": 4.81, "ωB97M-V": 2.88}, "agreement": "The slab's 4 methods with dispersion span 0.13 eV, or 4% of r²SCAN+rVV10's value."}, {"quantity": "adsorption energy", "definition": "The energy of the path's start less that of the reactants apart. It's negative where the gas binds, before it reacts. Only places near the reacting sites were searched.", "eV": {"r²SCAN+rVV10": -0.47, "HSE06-D3(BJ)": -0.56, "rev-vdW-DF2": -0.4, "RPBE": 0.43, "ωB97M-V": -0.55}, "agreement": "The slab's 4 methods with dispersion agree on the sign, and span 0.16 eV, or 34% of r²SCAN+rVV10's value. RPBE, without dispersion, has the opposite sign to r²SCAN+rVV10."}, {"quantity": "reaction energy", "definition": "The energy of the products apart less that of the reactants apart. It's negative where the step releases energy. The surface after was relaxed from this path's end, and may not be in its lowest form.", "eV": {"r²SCAN+rVV10": 0.99, "HSE06-D3(BJ)": 0.84, "rev-vdW-DF2": 1.07, "RPBE": 2.98, "ωB97M-V": 0.73}, "agreement": "The slab's 4 methods with dispersion agree on the sign, and span 0.34 eV, or 34% of r²SCAN+rVV10's value. RPBE, without dispersion, has the same sign as r²SCAN+rVV10."}, {"quantity": "reaction energy to the lowest product found", "definition": "The same equation's energy, to the lowest product of a separate search over sites and conformers, which a learned potential proposed and DFT relaxed. No path to that product was calculated. This case's series take this value. Its route or site, before it relaxed: at an OH bonded to three Al, with that group's own hydrogen. In it O145 is bonded to Si169, Al152 and Al120; Si169 is bonded to H170, N190, O145 and N181.", "eV": {"r²SCAN+rVV10": -0.09, "HSE06-D3(BJ)": -0.23, "rev-vdW-DF2": -0.03, "RPBE": 1.74, "ωB97M-V": -0.19}, "agreement": "The slab's 4 methods with dispersion agree on the sign, and span 0.20 eV. RPBE, without dispersion, has the opposite sign to r²SCAN+rVV10."}, {"quantity": "reaction energy before anything leaves", "definition": "The energy of the path's end less that of the reactants apart.", "eV": {"r²SCAN+rVV10": 0.54, "HSE06-D3(BJ)": 0.4, "rev-vdW-DF2": 0.68, "RPBE": 3.13, "ωB97M-V": 0.25}, "agreement": "The slab's 4 methods with dispersion agree on the sign, and span 0.43 eV, or 80% of r²SCAN+rVV10's value. RPBE, without dispersion, has the same sign as r²SCAN+rVV10."}, {"quantity": "desorption energy of what leaves", "definition": "The energy of the products apart less that of the path's end. It includes the surface's relaxation afterwards, and no barrier to it was searched for.", "eV": {"r²SCAN+rVV10": 0.45, "HSE06-D3(BJ)": 0.44, "rev-vdW-DF2": 0.39, "RPBE": -0.15, "ωB97M-V": 0.48}, "agreement": "The slab's 4 methods with dispersion agree on the sign, and span 0.09 eV, or 20% of r²SCAN+rVV10's value. RPBE, without dispersion, has the opposite sign to r²SCAN+rVV10."}], "rate_constants": {"about": "log₁₀ of rates in s⁻¹ over one saddle at one site, by harmonic transition-state theory. Each takes its method's energies, and r²SCAN+rVV10's quantum vibrations of the atoms that the zero-point terms cover, with those under 50 cm⁻¹ raised to that. The spread is that of the methods with dispersion. It isn't the whole error, since tunnelling, other paths, anharmonic motion and the other atoms' entropy are left out. None is given where a barrier is too low for the theory, or from a molecule that the method binds by under 3kT. They haven't been checked against measurements, and aren't rates of growth or etching.", "tables": [{"of": "From intermediate 2 over saddle 2.", "rates": [{"celsius": 100, "log10_per_second": {"r²SCAN+rVV10": -25.8, "HSE06-D3(BJ)": -25.1, "rev-vdW-DF2": -25.7, "RPBE": -51.2, "ωB97M-V": -23.4}, "spread_in_decades": 2.4}, {"celsius": 200, "log10_per_second": {"r²SCAN+rVV10": -17.6, "HSE06-D3(BJ)": -17.0, "rev-vdW-DF2": -17.5, "RPBE": -37.6, "ωB97M-V": -15.7}, "spread_in_decades": 1.9}, {"celsius": 300, "log10_per_second": {"r²SCAN+rVV10": -12.2, "HSE06-D3(BJ)": -11.7, "rev-vdW-DF2": -12.1, "RPBE": -28.7, "ωB97M-V": -10.6}, "spread_in_decades": 1.6}, {"celsius": 400, "log10_per_second": {"r²SCAN+rVV10": -8.4, "HSE06-D3(BJ)": -8.0, "rev-vdW-DF2": -8.3, "RPBE": -22.5, "ωB97M-V": -7.0}, "spread_in_decades": 1.4}]}, {"of": "Backwards from intermediate 2 over saddle 1. The molecule can desorb instead, so this doesn't rank gases by how readily they react.", "rates": [{"celsius": 100, "log10_per_second": {"r²SCAN+rVV10": -16.8, "HSE06-D3(BJ)": -16.2, "rev-vdW-DF2": -15.2, "RPBE": -25.4, "ωB97M-V": -17.6}, "spread_in_decades": 2.4}, {"celsius": 200, "log10_per_second": {"r²SCAN+rVV10": -10.4, "HSE06-D3(BJ)": -10.0, "rev-vdW-DF2": -9.2, "RPBE": -17.2, "ωB97M-V": -11.1}, "spread_in_decades": 1.9}, {"celsius": 300, "log10_per_second": {"r²SCAN+rVV10": -6.3, "HSE06-D3(BJ)": -5.9, "rev-vdW-DF2": -5.2, "RPBE": -11.9, "ωB97M-V": -6.8}, "spread_in_decades": 1.6}, {"celsius": 400, "log10_per_second": {"r²SCAN+rVV10": -3.3, "HSE06-D3(BJ)": -3.0, "rev-vdW-DF2": -2.5, "RPBE": -8.1, "ωB97M-V": -3.8}, "spread_in_decades": 1.3}]}]}, "notes": ["Where two minima follow each other on the path, the saddle between them wasn't located. They can differ in conformation or in bonding."], "states": {"about": "All of these are r²SCAN+rVV10's, unless a key names another method. An atom's number is its place in the cell, and a bonded neighbour is any atom within about 1.3 times the sum of the covalent radii, which at a saddle can be a mere contact. Energies count from the surface before the step, with any arriving gas far away. An imaginary wavenumber is from DFT's curvature along a direction that the optimiser's model gave, so its size is a lower limit. Stiff vibrations are the harmonic ones above 1300 cm⁻¹, of the atoms around the reacting bonds alone. A slab's gap and edges are those of the whole thin slab at its k-points, surface states and underside included, so they aren't the material's own. Where a molecule has no bound empty level, its LUMO is a state of its box. The dipole is the whole cell's, and is positive where its positive end is on top.", "in_order": [{"state": "the surface before the step", "is": "a minimum", "lengths_Å": {"O141–H158": 0.97}, "stiff_vibrations_per_cm": [3627], "bonded_neighbours_Å": {"O137": "Al154 1.74, Al121 1.78, Al115 1.88", "O141": "H158 0.97, Al151 1.84, Al122 1.93, Al115 2.12", "H158": "O141 0.97"}, "bader_charges_e": {"O137": -1.72, "O141": -1.52, "H158": 0.62}, "gap_eV": {"r²SCAN+rVV10": 5.95, "HSE06-D3(BJ)": 6.88}, "band_edges_from_the_vacuum_eV": {"r²SCAN+rVV10": {"highest_filled": -8.77, "lowest_empty": -2.81}, "HSE06-D3(BJ)": {"highest_filled": -9.45, "lowest_empty": -2.58}}, "dipole_e_Å": -0.01}, {"state": "the arriving gas", "is": "a molecule of SiC₆H₁₉N₃", "lengths_Å": {"Si169–N172": 1.71}, "stiff_vibrations_per_cm": [2166], "bonded_neighbours_Å": {"Si169": "H170 1.49, N172 1.71, N190 1.72, N181 1.72", "N172": "C173 1.45, C171 1.45, Si169 1.71"}, "bader_charges_e": {"Si169": 3.12, "N172": -1.54}, "homo_lumo_gap_eV": {"r²SCAN+rVV10": 4.7, "HSE06-D3(BJ)": 5.07}}, {"state": "the path's start", "is": "a minimum", "energy_eV": -0.47, "lengths_Å": {"H158–N172": 4.83, "Si169–O137": 5.6, "O141–H158": 0.97, "Si169–N172": 1.72}, "stiff_vibrations_per_cm": [2164, 3642], "bonded_neighbours_Å": {"O137": "Al154 1.74, Al121 1.78, Al115 1.89", "O141": "H158 0.97, Al151 1.84, Al122 1.94, Al115 2.14", "H158": "O141 0.97", "Si169": "H170 1.49, N172 1.72, N181 1.72, N190 1.72", "N172": "C171 1.45, C173 1.45, Si169 1.72"}, "bader_charges_e": {"O137": -1.72, "O141": -1.52, "H158": 0.62, "Si169": 3.12, "N172": -1.54, "sum over the atoms from the gas": 0.0}, "gap_eV": {"r²SCAN+rVV10": 2.16, "HSE06-D3(BJ)": 3.07}, "dipole_e_Å": 0.17}, {"state": "saddle 1", "is": "a saddle", "energy_eV": 0.37, "lengths_Å": {"H158–N172": 1.49, "Si169–O137": 4.95, "O141–H158": 1.17, "Si169–N172": 1.83}, "angles_deg": {"O141–H158–N172": 169, "Si169–N172–H158": 110, "N172–Si169–O137": 78}, "imaginary_wavenumber_per_cm": 833, "stiff_vibrations_per_cm": [1334, 1570, 2287], "bonded_neighbours_Å": {"O137": "Al154 1.74, Al121 1.78, Al115 1.87", "O141": "H158 1.17, Al151 1.78, Al122 1.92", "H158": "O141 1.17", "Si169": "H170 1.47, N181 1.71, N190 1.71, N172 1.83", "N172": "C173 1.48, C171 1.49, Si169 1.83"}, "bader_charges_e": {"O137": -1.72, "O141": -1.57, "H158": 0.56, "Si169": 3.1, "N172": -1.44}, "gap_eV": {"r²SCAN+rVV10": 3.4, "HSE06-D3(BJ)": 4.32}, "dipole_e_Å": 0.95, "other_bonds_since_the_reactants": "Al115–O141 parted"}, {"state": "intermediate 1", "is": "a minimum", "energy_eV": -1.89, "lengths_Å": {"H158–N172": 1.03, "Si169–O137": 5.37, "O141–H158": 4.1, "Si169–N172": 1.93}}, {"state": "intermediate 2", "is": "a minimum", "energy_eV": -2.02, "lengths_Å": {"H158–N172": 1.03, "Si169–O137": 4.94, "O141–H158": 4.96, "Si169–N172": 1.9}, "stiff_vibrations_per_cm": [1417, 2309, 3343], "bonded_neighbours_Å": {"O137": "Al154 1.72, Al121 1.78, Al115 1.90", "O141": "Al151 1.73, Al122 1.80, Al115 1.88", "H158": "N172 1.03", "Si169": "H170 1.47, N181 1.69, N190 1.70, N172 1.90", "N172": "H158 1.03, C171 1.48, C173 1.49, Si169 1.90"}, "bader_charges_e": {"O137": -1.72, "O141": -1.72, "H158": 0.43, "Si169": 3.07, "N172": -1.31}, "gap_eV": {"r²SCAN+rVV10": 4.95, "HSE06-D3(BJ)": 5.43}, "dipole_e_Å": 2.19}, {"state": "saddle 2", "is": "a saddle", "energy_eV": 0.91, "lengths_Å": {"H158–N172": 1.03, "Si169–O137": 2.26, "O141–H158": 4.33, "Si169–N172": 2.02}, "angles_deg": {"O141–H158–N172": 102, "Si169–N172–H158": 96, "N172–Si169–O137": 165}, "imaginary_wavenumber_per_cm": 157, "stiff_vibrations_per_cm": [1354, 1456, 2378, 3214], "bonded_neighbours_Å": {"O137": "Al154 1.80, Al121 1.88, Si169 2.26", "O141": "Al151 1.74, Al122 1.82, Al115 1.87", "H158": "N172 1.03", "Si169": "H170 1.45, N190 1.72, N181 1.73, N172 2.02, O137 2.26", "N172": "H158 1.03, C171 1.48, C173 1.48, Si169 2.02"}, "bader_charges_e": {"O137": -1.66, "O141": -1.72, "H158": 0.42, "Si169": 3.06, "N172": -1.26}, "gap_eV": {"r²SCAN+rVV10": 5.34, "HSE06-D3(BJ)": 6.03}, "dipole_e_Å": 1.75, "other_bonds_since_the_reactants": "Al154–N181 formed, and Al115–O137 parted"}, {"state": "the path's end", "is": "a minimum", "energy_eV": 0.54, "lengths_Å": {"H158–N172": 1.01, "Si169–O137": 1.69, "O141–H158": 5.2, "Si169–N172": 3.48}, "stiff_vibrations_per_cm": [1467, 2396, 3503], "bonded_neighbours_Å": {"O137": "Si169 1.69, Al121 1.97, Al154 1.98", "O141": "Al151 1.76, Al122 1.83, Al115 1.87", "H158": "N172 1.01", "Si169": "H170 1.45, O137 1.69, N190 1.71, N181 1.78", "N172": "H158 1.01, C171 1.46, C173 1.46"}, "bader_charges_e": {"O137": -1.71, "O141": -1.72, "H158": 0.35, "Si169": 3.1, "N172": -1.05}, "gap_eV": {"r²SCAN+rVV10": 4.24, "HSE06-D3(BJ)": 5.21}, "dipole_e_Å": 1.06, "other_bonds_since_the_reactants": "Al154–N181 formed, and Al115–O137 parted"}, {"state": "the surface after the step", "is": "a minimum", "lengths_Å": {"Si169–O137": 1.68}, "stiff_vibrations_per_cm": [2364], "bonded_neighbours_Å": {"O137": "Si169 1.68, Al154 1.99, Al121 2.00", "O141": "Al151 1.76, Al122 1.83, Al115 1.87", "Si169": "H170 1.46, O137 1.68, N190 1.70, N181 1.78"}, "bader_charges_e": {"O137": -1.7, "O141": -1.72, "Si169": 3.1}, "gap_eV": {"r²SCAN+rVV10": 4.91, "HSE06-D3(BJ)": 5.82}, "band_edges_from_the_vacuum_eV": {"r²SCAN+rVV10": {"highest_filled": -6.54, "lowest_empty": -1.63}, "HSE06-D3(BJ)": {"highest_filled": -7.2, "lowest_empty": -1.38}}, "dipole_e_Å": 0.9, "other_bonds_since_the_reactants": "Al154–N181 formed, and Al115–O137 parted"}, {"state": "the leaving gas", "is": "a molecule of C₂H₇N", "lengths_Å": {"H158–N172": 1.01}, "stiff_vibrations_per_cm": [1477, 3513], "bonded_neighbours_Å": {"H158": "N172 1.01", "N172": "H158 1.01, C171 1.45, C173 1.45"}, "bader_charges_e": {"H158": 0.34, "N172": -1.03}, "homo_lumo_gap_eV": {"r²SCAN+rVV10": 5.16, "HSE06-D3(BJ)": 5.61}}]}, "structures": {"about": "Positions in Å of the reacting groups and the atoms that hold them, with the vacuum along +z. The slab is periodic in its plane, so two bonded atoms may be printed a cell apart. The minima and saddles are r²SCAN+rVV10's.", "the path's start": "Al115 7.15 -1.04 14.01; Al121 8.14 1.46 14.34; Al122 9.04 -3.20 14.34; O137 6.98 0.41 15.19; O141 8.69 -1.61 15.39; Al151 10.06 -0.48 15.90; Al154 5.53 1.07 15.89; H158 8.12 -1.71 16.18; Si169 7.66 -1.27 20.49; H170 7.41 -0.98 19.05; C171 10.18 -2.38 20.96; N172 8.74 -2.54 20.89; C173 8.35 -3.93 20.98; H174 10.45 -1.33 20.87; H175 10.69 -2.93 20.16; H176 10.58 -2.76 21.91; H177 7.27 -4.03 20.91; H178 8.68 -4.37 21.93; H179 8.80 -4.53 20.17; C180 4.88 -1.53 20.39; N181 6.13 -1.77 21.09; C182 5.94 -2.19 22.46; H183 5.07 -1.25 19.36; H184 4.29 -0.73 20.86; H185 4.26 -2.44 20.39; H186 5.41 -1.43 23.05; H187 6.91 -2.38 22.93; H188 5.35 -3.11 22.51; C189 8.88 0.29 22.43; N190 8.40 0.17 21.07; C191 8.32 1.44 20.39; H192 8.94 -0.69 22.90; H193 8.23 0.92 23.04; H194 9.89 0.73 22.45; H195 9.31 1.92 20.35; H196 7.99 1.30 19.36; H197 7.63 2.14 20.88", "saddle 1": "Al115 7.08 -1.02 13.96; Al121 8.14 1.45 14.31; Al122 9.08 -3.15 14.55; O137 6.99 0.40 15.17; O141 8.90 -1.78 15.89; Al151 10.08 -0.45 15.94; Al154 5.54 1.06 15.86; H158 8.90 -2.14 17.00; Si169 8.40 -1.36 19.58; H170 7.79 -0.28 18.77; C171 10.68 -2.55 18.44; N172 9.19 -2.53 18.41; C173 8.70 -3.93 18.53; H174 11.07 -1.59 18.75; H175 11.05 -2.77 17.43; H176 11.05 -3.32 19.11; H177 7.66 -3.94 18.81; H178 9.28 -4.48 19.27; H179 8.81 -4.45 17.57; C180 5.80 -1.60 20.51; N181 7.13 -2.16 20.39; C182 7.38 -3.20 21.37; H183 5.63 -0.86 19.73; H184 5.65 -1.12 21.49; H185 5.04 -2.38 20.40; H186 7.22 -2.84 22.40; H187 8.40 -3.58 21.30; H188 6.71 -4.06 21.21; C189 10.51 -1.44 21.40; N190 9.62 -0.68 20.55; C191 9.64 0.75 20.85; H192 10.45 -2.51 21.18; H193 10.28 -1.30 22.46; H194 11.56 -1.13 21.24; H195 10.65 1.15 20.70; H196 8.96 1.29 20.19; H197 9.35 0.94 21.89", "saddle 2": "Al115 7.24 -1.18 14.04; Al121 8.08 1.47 14.52; Al122 9.06 -3.17 14.34; O137 6.91 0.72 15.79; O141 8.64 -1.62 15.19; Al151 9.97 -0.66 15.79; Al154 5.26 1.31 16.21; H158 9.27 -0.37 19.30; Si169 7.48 0.36 17.95; H170 8.15 -0.75 17.28; C171 8.33 0.48 20.89; N172 8.31 -0.33 19.65; C173 8.01 -1.75 19.95; H174 8.44 1.53 20.65; H175 9.18 0.17 21.51; H176 7.41 0.33 21.45; H177 8.11 -2.34 19.04; H178 6.99 -1.85 20.33; H179 8.71 -2.13 20.70; C180 5.10 -1.07 18.03; N181 5.79 0.22 18.27; C182 5.36 0.65 19.61; H183 5.40 -1.49 17.08; H184 4.02 -0.89 18.04; H185 5.31 -1.78 18.82; H186 4.28 0.78 19.62; H187 5.81 1.59 19.91; H188 5.61 -0.12 20.34; C189 7.19 3.09 18.59; N190 8.04 1.98 18.13; C191 9.47 2.18 18.40; H192 6.14 2.92 18.36; H193 7.47 4.03 18.11; H194 7.28 3.26 19.67; H195 9.98 1.26 18.66; H196 10.01 2.56 17.53; H197 9.61 2.90 19.21", "the path's end": "Al115 7.25 -1.21 13.99; Al121 8.09 1.52 14.47; Al122 9.06 -3.15 14.35; O137 6.92 0.87 15.92; O141 8.63 -1.58 15.19; Al151 9.97 -0.63 15.81; Al154 5.06 1.38 16.35; H158 9.16 -0.44 20.24; Si169 7.38 0.69 17.53; H170 8.24 -0.47 17.71; C171 7.97 -0.54 21.88; N172 8.29 -0.88 20.50; C173 8.46 -2.33 20.35; H174 7.92 0.55 22.00; H175 8.71 -0.92 22.61; H176 7.00 -0.96 22.15; H177 8.77 -2.55 19.33; H178 7.50 -2.82 20.53; H179 9.20 -2.75 21.04; C180 5.34 -1.01 18.06; N181 5.71 0.43 18.08; C182 5.41 0.88 19.47; H183 5.61 -1.44 17.11; H184 4.26 -1.11 18.22; H185 5.87 -1.53 18.85; H186 4.38 0.60 19.71; H187 5.49 1.95 19.58; H188 6.10 0.37 20.15; C189 7.08 3.29 18.39; N190 7.96 2.14 18.22; C191 9.00 2.09 19.26; H192 6.15 3.22 17.81; H193 7.56 4.23 18.12; H194 6.76 3.41 19.44; H195 9.72 1.31 19.04; H196 9.54 3.04 19.28; H197 8.56 1.92 20.25"}, "notes_on_the_results": {"doubts": ["This path's product lies 1.1 eV above the lowest that was found in r²SCAN+rVV10, so the rise to it is this path's alone, and the step's may be far lower.", "The barrier counts from intermediate 2, in which a bond has already changed, and which lies 1.55 eV below the whole adsorbed gas."]}, "run_times": ["search for the step's paths with the learned potential PET-MAD and D3(BJ) (197 atoms): 13,942 s on 16 vCPUs (AMD EPYC).", "first guesses at the step's saddles with the learned potential PET-MAD and D3(BJ) (197 atoms): 1,111 s on 16 vCPUs (AMD EPYC).", "searches for saddles and their ends with a learned potential, and not DFT, 3 runs (197 atoms): 40 to 347 s each on one shared H100.", "turning groups about their bonds, with no energies: 5 s on 4 vCPUs (AMD EPYC).", "relaxations with a learned potential, and not DFT, 2 runs (187 to 197 atoms): 38 to 58 s each on one shared H100.", "checks of the proposed structures with the learned potential PET-MAD and D3(BJ), 2 runs (197 atoms): 151 to 304 s each on 8 vCPUs (AMD EPYC).", "r²SCAN+rVV10 relaxation in our DFT code, with the learned potential PET-MAD choosing the steps, 8 runs (168 to 197 atoms): 70 to 221 s each on 16 vCPUs (AMD EPYC, Intel Xeon).", "r²SCAN+rVV10 single point in our DFT code, with a search for lower electronic states, 14 runs (168 to 197 atoms): 86 to 247 s each on 16 vCPUs (AMD EPYC, Intel Xeon).", "r²SCAN+rVV10 relaxation of a molecule in our DFT code, with the learned potential PET-MAD choosing the steps, 3 runs (10 to 29 atoms): 21 to 43 s each on 8 vCPUs (AMD EPYC, Intel Xeon).", "r²SCAN+rVV10 single point of a molecule in our DFT code, with a search for lower electronic states, 3 runs (10 to 29 atoms): 19 to 45 s each on 8 vCPUs (AMD EPYC, Intel Xeon).", "r²SCAN+rVV10 search for saddles and their ends in our DFT code, with the learned potential PET-MAD choosing the steps (197 atoms): 2,755 s on 16 vCPUs (AMD EPYC).", "search for the lowest product with the learned potential PET-MAD and D3(BJ) (197 atoms): 1,210 s on 16 vCPUs (AMD EPYC).", "rev-vdW-DF2 single point in our DFT code, with a search for lower electronic states, 2 runs (168 to 187 atoms): 78 to 137 s each on 16 vCPUs (AMD EPYC, Intel Xeon).", "RPBE single point in our DFT code, with a search for lower electronic states, 2 runs (168 to 187 atoms): 37 to 99 s each on 16 vCPUs (AMD EPYC, Intel Xeon).", "HSE06-D3(BJ) single point in our DFT code, with a search for lower electronic states, 2 runs (168 to 187 atoms): 19 to 20 s each on one H100.", "ωB97M-V single point in our DFT code, with a search for lower electronic states, 2 runs (168 to 187 atoms): 34 to 43 s each on one H100.", "rev-vdW-DF2 single point of a molecule in our DFT code, with a search for lower electronic states, 2 runs (10 to 29 atoms): 21 to 37 s each on 8 vCPUs (AMD EPYC, AMD EPYC 9755).", "RPBE single point of a molecule in our DFT code, with a search for lower electronic states, 2 runs (10 to 29 atoms): 18 to 26 s each on 8 vCPUs (AMD EPYC, AMD EPYC 9755).", "HSE06-D3(BJ) single point of a molecule in our DFT code, with a search for lower electronic states (29 atoms): 10 s on one H200.", "ωB97M-V single point of a molecule in our DFT code, with a search for lower electronic states (29 atoms): 14 s on one H200.", "HSE06-D3(BJ) single point of a molecule in our DFT code, with a search for lower electronic states (10 atoms): 24 s on 8 vCPUs (AMD EPYC).", "ωB97M-V single point of a molecule in our DFT code, with a search for lower electronic states (10 atoms): 82 s on 8 vCPUs (AMD EPYC 9755).", "rev-vdW-DF2 single points on 6 structures in our DFT code, with a search for lower electronic states (197 atoms): 342 s on 16 vCPUs (AMD EPYC).", "RPBE single points on 6 structures in our DFT code, with a search for lower electronic states (197 atoms): 376 s on 16 vCPUs (AMD EPYC).", "HSE06-D3(BJ) single points on 6 structures in our DFT code, with a search for lower electronic states (197 atoms): 123 s on one H100.", "ωB97M-V single points on 6 structures in our DFT code, with a search for lower electronic states (197 atoms): 236 s on one H100.", "r²SCAN+rVV10 force constants by finite differences in our DFT code, 7 runs (168 to 197 atoms): 732 to 2,313 s each on 16 vCPUs (AMD EPYC, AMD EPYC 9755, Intel Xeon, Intel Xeon 6975P-C).", "r²SCAN+rVV10 force constants by finite differences in our DFT code, 2 runs (10 to 29 atoms): 123 to 659 s each on 8 vCPUs (AMD EPYC 9755, Intel Xeon)."]}